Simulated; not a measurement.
{"formula": "Y4Zn5Si6", "space_group": "Cmc2_1", "property": "orbital make-up of the electronic states", "method": {"name": "r²SCAN, with Löwdin's projections of the states", "program": "our DFT code", "known_error": "In our tests on 61 crystals, our DFT code and VASP agreed within 0.05 eV on a centre and 1 point on a share nine times in ten, but another choice of orbitals often changes a share by 10 to 60% of itself, and typically moves a centre by 0.1 eV, or by 0.3 for an early metal's d and 0.7 for a metal's p."}, "notes": ["Our DFT code projects the states on free atoms' orbitals, made orthogonal by Löwdin's method, and our own script averages over energy, so counts and shares are approximate.", "A shell's centre is the mean energy of the middle 80% of its filled states, over all its element's atoms, and its marks are the means around their 10% and 90% points. Its count includes its share of the bonds, so a formally empty shell has one too.", "In our tests against measurement (in arXiv:1505.05245 and arXiv:2007.11150), r²SCAN put the d states of Zn and Cd 1.6 to 3.2 eV too high.", "Energies are from the Fermi level, and states are counted down to −17 eV. A shell may have gaps between its marks, so its centre is a mean and needn't be a level. Weight in a distant band can pull a mark far out, and the centre too.", "Densities of states are of both spins, and are converged to about 5%, except beside narrow peaks and in dips. Those at the Fermi level are averaged over about 0.1 eV, so beside a steep edge they take in its tail.", "The rest of the states lies in shells that aren't named, such as most elements' outer s, or in no orbital, as between the atoms. Most metals' empty p shells aren't projected on, so their neighbours' counts and shares take in part of that weight.", "The d shell of Y is wide enough to take in part of the neighbours' states, so its weight in the filled states and at the Fermi level can be too high."], "structure": {"cell": {"a": 4.161, "b": 18.22, "c": 15.143}, "sites": [["Y", "4a", 0, 0.0177, 0], ["Y", "4a", 0, 0.032, 0.2617], ["Y", "4a", 0, 0.1691, 0.8046], ["Y", "4a", 0, 0.1762, 0.445], ["Zn", "4a", 0, 0.1499, 0.1267], ["Zn", "4a", 0, 0.2997, 0.1248], ["Zn", "4a", 0, 0.3448, 0.7732], ["Zn", "4a", 0, 0.3508, 0.4783], ["Zn", "4a", 0, 0.4346, 0.183], ["Si", "4a", 0, 0.1142, 0.6196], ["Si", "4a", 0, 0.2197, 0.9901], ["Si", "4a", 0, 0.2244, 0.2619], ["Si", "4a", 0, 0.4319, 0.6292], ["Si", "4a", 0, 0.4334, 0.9008], ["Si", "4a", 0, 0.4424, 0.3544]], "relaxed_in": "r²SCAN", "starting_structure": "a calculated one from the Alexandria database"}, "values": {"filled_shells": {"Y 4d": {"electrons_per_atom": 2.3, "centre_eV": -3.04, "lower_mark_eV": -8.0, "upper_mark_eV": -1.0}, "Zn 3d": {"electrons_per_atom": 9.9, "centre_eV": -8.07, "lower_mark_eV": -8.5, "upper_mark_eV": -7.6}, "Si 3p": {"electrons_per_atom": 3.5, "centre_eV": -3.07, "lower_mark_eV": -6.5, "upper_mark_eV": -1.2}}, "states_at_the_fermi_level_per_eV_per_atom": 0.085, "mean_states_per_eV_per_atom_in_ranges_from_the_fermi_level": {"−1.5 to 0 eV": 0.25, "−0.3 to 0 eV": 0.067, "0 to 0.3 eV": 0.21, "0 to 1.5 eV": 0.38}, "shares_at_the_fermi_level_percent": {"Si 3p": 44, "Y 4d": 38, "Zn 3d": 2, "the rest": 17}, "states_at_the_fermi_level_per_eV_per_atom_of_its_element": {"Y 4d": 0.12, "Zn 3d": 0.005, "Si 3p": 0.093}}, "ground_state": {"method": "r²SCAN", "program": "our DFT code", "energy_above_hull_meV_per_atom": 41, "magnetic_order": "none"}, "notes_on_the_results": {"notes": ["Within 1.5 eV of the Fermi level the density of states, per eV and atom and averaged over about 0.1 eV, is highest (0.51) at the lower end of that range. Within 1.5 eV of the Fermi level it is lowest (0.065) at −0.10 eV."]}, "run_times": {"this_property": ["Our DFT code, r²SCAN single point with density of states (30 atoms, 243 k-points, 1,280-point k-mesh for the density of states): 6.3 min on 16 vCPUs (AMD EPYC)."]}}